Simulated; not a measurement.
{"formula": "Na8GeAs4", "space_group": "Fd-3m", "property": "point defect", "of": {"defect": "As on Ge's site"}, "method": {"name": "r²SCAN supercell at one k-point, searched from several starting structures in PBEsol, corrected for its size, and set against HSE06's band edges", "program": "VASP 6.6.1, with our DFT code for the band edges and the permittivity, and pydefect 0.10.1 for the correction"}, "notes": ["Charges from +1 to −1 were calculated, in a supercell of 52 atoms whose images lie 9.7 Å apart. There, at one mean-value k-point, away from Γ, VASP relaxed eight defect structures with PBEsol, and then, with r²SCAN, the best at each charge that the defect held. A relaxation stops, often at its first step in the second functional, once it is predicted to gain under 4 meV more in the first or 8 meV in the second, and that gain is counted. One that runs out of steps may have up to 50 meV left. The size correction (after Kumagai and Oba) uses a static permittivity of 10.3, from our DFT code's perturbation theory with r²SCAN. That functional gives this crystal a direct gap of only 0.44 eV, so the permittivity is a rough one, from a coarse k-mesh that avoids the points of high symmetry.", "Only the nearest neighbours are listed, so longer bonds may be left out."], "caution": "Some of these results are doubtful; see the notes after them.", "structure": {"origin_choice": 2, "cell": {"a": 13.732}, "sites": [["Na", "16c", 0, 0, 0], ["Na", "48f", 0.3986, 0.125, 0.125], ["Ge", "8a", 0.125, 0.125, 0.125], ["As", "32e", 0.2304, 0.2304, 0.2304]], "relaxed_in": "r²SCAN", "starting_structure": "a guess, made by putting other elements into another crystal's structure, and relaxing or resizing it with learned potentials"}, "values": {"host_band_gap_eV": 0.71, "stable_charges": [1, 0], "further_charges_may_be_stable": true, "transition_levels": [{"charges": "+1/0", "above_valence_band_eV": null, "below_conduction_band_eV": null}], "formation_energy_with_fermi_level_at_valence_band_top_eV": {"+1": -0.04, "0": null}, "formation_energy_with_fermi_level_in_mid_gap_eV": 0.32, "growth_for_these_energies": {"favours_the_defect": "most", "chemical_potentials_from_elements_at_0_K_eV": {"As": -0.46, "Ge": -0.62}, "in_equilibrium_with": ["solid Na₃As from the Materials Project", "solid Na₅As₄ from the Materials Project"]}, "opposite_growth": {"chemical_potentials_from_elements_at_0_K_eV": {"As": -0.92, "Ge": 0.0}, "in_equilibrium_with": ["elemental Ge", "solid Na₃As from the Materials Project"], "adds_to_formation_energy_eV": 1.08}}, "ground_state": {"method": "r²SCAN", "program": "our DFT code", "energy_above_hull_meV_per_atom": 0, "magnetic_order": "none"}, "notes_on_the_results": {"notes": ["Aligned by the mean electrostatic potential, HSE06's valence-band top lies 0.22 eV below r²SCAN's, and its conduction-band bottom 0.08 eV above r²SCAN's, whose gap is 0.40 eV with the supercell's settings. Unless it is said below, a deep level stays put while those edges move, so its depth changes by that edge's shift.", "The level (+1/0) isn't settled: at a charge of 0, the search for a trapped electron found only one that has at most a quarter of its orbital on any one atom, and whose depth this method can't give. It isn't known whether the defect can turn negative.", "At a charge of +1, it has 4 As at 2.46 Å and 4 Na at 2.99 to 3.02 Å, where Ge had 4 As at 2.51 Å and 4 Na at 2.97 Å.", "These further numbers aren't settled. A state at a charge of 0 isn't counted, since a carrier might trap itself more deeply. If it is counted, then by r²SCAN's own states, at +1, 0 and −1, (+1/0) lies 0.07 eV below the conduction-band bottom. At a charge of 0 the search for a trapped electron found one that is bound by 0.29 eV, but only 23% of it lies on its leading atom. The distortion that traps the electron costs 0.26 eV, so that its light would peak at 0.16 eV.", "These numbers aren't settled, and are only for information. With the Fermi level at the valence-band top, the formation energy came out at 0.65 eV or less at a charge of 0. A bound isn't a run's energy, but that of the next charge with a weakly bound carrier added.", "With the Fermi level at the valence-band top, the formation energy is 1.72 eV at a charge of −1. By these runs that charge is never stable, and in a larger cell the defect may not keep it.", "With the Fermi level less than 0.04 eV above the valence-band top its energy is below zero, so it would form until it had pushed the Fermi level back.", "The remaining notes are on the crystal's structure and ground state.", "In r²SCAN, a gap as narrow as this crystal's is often half the real one, or less."], "on_the_method": {"known_error": "This sort of defect wasn't checked systematically, but donors' levels deeper than 0.1 eV were 0.4 eV from measured ones on average, and anion vacancies' 0.6 eV; formation energies were 0.5 eV off for Schottky and Frenkel pairs, nearly all in halides, and a like calculation of neutral oxygen vacancies was 0.8 eV off."}}, "run_times": {"this_property": ["Our DFT code, r²SCAN single point (26 atoms, 16 k-points): 12 s on 4 vCPUs (Intel Xeon).", "Our DFT code, HSE06 single point with band energies (26 atoms, 3×3×3 k-mesh, bands at 1 k-point): 44 s on 32 vCPUs (AMD EPYC).", "Our DFT code, r²SCAN single point with band energies (26 atoms, 3×3×3 k-mesh, bands at 4 k-points): 25 s on 4 vCPUs (Intel Xeon).", "Our DFT code, r²SCAN DFPT permittivity and Born charges with their ground state (26 atoms, 16 k-points): 5.1 min on 16 vCPUs (AMD EPYC).", "Our DFT code, r²SCAN DFPT Γ-point phonons with their ground state (26 atoms, 16 k-points): 27 min on 16 vCPUs (Intel Xeon).", "pydefect, finite-size charge corrections, 16 runs: 2 to 3 s each on 4 vCPUs (AMD EPYC), summing to 33 s.", "Its runs, timed or not, include those on the perfect crystal, and any on an element, but not those behind its hull of competing phases."]}}